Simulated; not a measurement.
{"material": "amorphous Sr₀.₇La₀.₃O₀.₇N₀.₃ on monolayer WS₂", "family": "amorphous insulators on monolayer channels", "design": {"channel": "WS2", "host": "Sr", "guest": "La", "share": 0.3, "nitrogen": 0.3}, "what": "one cell of amorphous Sr₀.₇La₀.₃O₀.₇N₀.₃", "formula": "La15Sr35N15O35", "method": "Quenched from the melt with the learned potential PET-MAD, which also gave the vibrations, and relaxed with its cell in r²SCAN (our DFT code). The gap with vibrations is from one snapshot, so its difference from the gap at rest is noisy. A gap is at Γ. It passes over one filled level for every 20 anions, and up to as many empty ones that are spread over fewer than ten atoms. The optical permittivity is from r²SCAN in VASP.", "check_against_measurements": {"summary": "This method failed its check, against 20 barriers for holes by photoemission on MoS₂ and WS₂ of one or more layers. A change of insulator was 1.31 eV off (root mean square), where 0.5 was allowed and predicting no change gives 1.28. The values were 1.0 eV off, and the worst, one each of TiO₂ and ZnO, 2.5 eV. Three changes of channel on silica were 0.95 eV off, against 0.57. Six conduction edges by internal photoemission were from 0.4 eV too low to 1.4 eV too high. These figures are from before hydrogen was tethered to the anions in the melt. The channel's gap, which the barrier for electrons subtracts, is unchecked, as are the density, the permittivity and the bonds.", "properties": {}}, "caveats": ["By our own rule, a cell is partly crystallised if its cations' strongest Bragg peak is over half a perfect crystal's. Glassy ones have 0.15 to 0.4 of it, and some lie between.", "The hybrid's gaps of these glasses can miss those of real films by about 2 eV either way. Silica's is 9.9 eV against a measured 8.9 (Afanas'ev and Stesmans, 2000)."], "quench_ps": 13.8, "partly_crystallised": false, "density_g_cm3": 4.669, "optical_permittivity_zz": 4.485, "gap_ev": {"r2scan": 1.12, "hse06": 1.748, "dielectric_dependent_pbe0": 2.27, "dielectric_dependent_pbe0_with_vibrations": 2.102}, "cations": {"La": {"anions_around": 4.933, "median_bond_angstrom": 2.437}, "Sr": {"anions_around": 4.829, "median_bond_angstrom": 2.548}}, "largest_force_left_ev_angstrom": 0.044, "structure_from_learned_potential": {"lattice_angstrom": [[12.991, 0.0, 0.0], [0.0, 12.991, 0.0], [0.0, 0.0, 12.991]], "sites_fractional": [["La", 0.873, 0.2164, 0.9279], ["O", 0.4154, 0.5086, 0.6583], ["N", 0.539, 0.0606, 0.12], ["Sr", 0.8384, 0.4359, 0.4629], ["La", 0.6236, 0.7516, 0.8007], ["Sr", 0.8678, 0.8923, 0.101], ["Sr", 0.6968, 0.9972, 0.7079], ["Sr", 0.5644, 0.2139, 0.2237], ["O", 0.1512, 0.9757, 0.7302], ["N", 0.0406, 0.7617, 0.6567], ["N", 0.9506, 0.3297, 0.7908], ["Sr", 0.8487, 0.7449, 0.9151], ["N", 0.5228, 0.5708, 0.4102], ["Sr", 0.1396, 0.0191, 0.9478], ["N", 0.0038, 0.528, 0.3681], ["Sr", 0.1937, 0.2398, 0.1447], ["Sr", 0.2671, 0.5778, 0.5864], ["N", 0.509, 0.9001, 0.7237], ["La", 0.6338, 0.4663, 0.9547], ["Sr", 0.352, 0.0335, 0.7536], ["O", 0.7928, 0.8394, 0.7587], ["O", 0.6875, 0.6959, 0.2473], ["Sr", 0.8463, 0.1516, 0.4119], ["O", 0.5626, 0.5583, 0.0966], ["Sr", 0.3942, 0.4429, 0.0906], ["La", 0.3846, 0.4403, 0.3597], ["Sr", 0.3312, 0.3373, 0.6532], ["O", 0.495, 0.3844, 0.2396], ["Sr", 0.675, 0.035, 0.9864], ["La", 0.1452, 0.3185, 0.8803], ["La", 0.5743, 0.5145, 0.5857], ["O", 0.2545, 0.3149, 0.3078], ["Sr", 0.0468, 0.3817, 0.6307], ["Sr", 0.6542, 0.7341, 0.4301], ["La", 0.3279, 0.1791, 0.4172], ["La", 0.1855, 0.8387, 0.6033], ["O", 0.9724, 0.2266, 0.2743], ["La", 0.9998, 0.0938, 0.1622], ["O", 0.908, 0.701, 0.1049], ["N", 0.4527, 0.8239, 0.1779], ["La", 0.5902, 0.7416, 0.0844], ["N", 0.7635, 0.128, 0.8247], ["Sr", 0.7972, 0.2435, 0.6651], ["O", 0.7985, 0.4942, 0.2256], ["O", 0.8429, 0.7021, 0.4458], ["Sr", 0.404, 0.2389, 0.9225], ["Sr", 0.8713, 0.5275, 0.0413], ["Sr", 0.1575, 0.1352, 0.639], ["O", 0.2904, 0.7251, 0.6935], ["N", 0.4806, 0.4044, 0.9107], ["Sr", 0.1238, 0.6336, 0.7899], ["Sr", 0.3978, 0.7251, 0.3415], ["Sr", 0.0788, 0.7264, 0.0208], ["O", 0.9979, 0.8795, 0.9481], ["O", 0.3363, 0.5654, 0.2314], ["Sr", 0.0781, 0.3329, 0.3849], ["La", 0.5473, 0.9596, 0.2648], ["O", 0.6977, 0.382, 0.5762], ["O", 0.0571, 0.1914, 0.989], ["O", 0.32, 0.0744, 0.5662], ["Sr", 0.9749, 0.9112, 0.765], ["N", 0.2009, 0.7079, 0.4536], ["Sr", 0.509, 0.0102, 0.5299], ["Sr", 0.6037, 0.2502, 0.4733], ["O", 0.2411, 0.6718, 0.9303], ["O", 0.7221, 0.2645, 0.3294], ["Sr", 0.8227, 0.708, 0.6339], ["O", 0.9265, 0.2814, 0.5156], ["La", 0.6197, 0.5205, 0.2577], ["La", 0.0152, 0.6524, 0.4999], ["O", 0.1862, 0.289, 0.5401], ["La", 0.8693, 0.6506, 0.2729], ["N", 0.4847, 0.1073, 0.3648], ["Sr", 0.3633, 0.9865, 0.0952], ["O", 0.4251, 0.3158, 0.4887], ["N", 0.6303, 0.6795, 0.6303], ["O", 0.9679, 0.9422, 0.2454], ["Sr", 0.1633, 0.6022, 0.2856], ["O", 0.9785, 0.5917, 0.8986], ["O", 0.8374, 0.0898, 0.0743], ["Sr", 0.3318, 0.6946, 0.0924], ["O", 0.7006, 0.11, 0.5529], ["O", 0.7868, 0.3637, 0.011], ["O", 0.5086, 0.8515, 0.4357], ["N", 0.7394, 0.5918, 0.8719], ["Sr", 0.8282, 0.3132, 0.1918], ["O", 0.1745, 0.743, 0.1719], ["N", 0.2649, 0.3297, 0.0035], ["La", 0.8736, 0.492, 0.7871], ["O", 0.2643, 0.2115, 0.7833], ["O", 0.7082, 0.8454, 0.0002], ["Sr", 0.3764, 0.5459, 0.8368], ["O", 0.9242, 0.5332, 0.6179], ["O", 0.4903, 0.7009, 0.9212], ["N", 0.1799, 0.0439, 0.1541], ["Sr", 0.3536, 0.8073, 0.8543], ["O", 0.3151, 0.974, 0.922], ["Sr", 0.4591, 0.767, 0.6004], ["Sr", 0.1421, 0.8922, 0.2682], ["O", 0.1921, 0.4665, 0.7307]]}, "structure_after_r2scan": {"lattice_angstrom": [[12.703, 0.425, 0.185], [0.425, 12.812, 0.14], [0.185, 0.14, 12.957]], "sites_fractional": [["La", 0.8591, 0.2515, 0.917], ["O", 0.4212, 0.522, 0.5821], ["N", 0.5285, 0.0811, 0.0998], ["Sr", 0.7935, 0.3807, 0.4425], ["La", 0.6111, 0.7541, 0.8113], ["Sr", 0.8344, 0.8271, 0.2479], ["Sr", 0.6875, 0.0081, 0.7093], ["Sr", 0.6033, 0.2026, 0.2246], ["O", 0.1414, 0.0012, 0.7244], ["N", 0.0203, 0.8149, 0.6316], ["N", 0.9496, 0.3608, 0.7784], ["Sr", 0.841, 0.8007, 0.9454], ["N", 0.6336, 0.5014, 0.3984], ["Sr", 0.1406, 0.0444, 0.9113], ["N", 0.0178, 0.516, 0.413], ["Sr", 0.159, 0.2182, 0.1395], ["Sr", 0.246, 0.5895, 0.5466], ["N", 0.5063, 0.8954, 0.6964], ["La", 0.5883, 0.514, 0.9348], ["Sr", 0.3501, 0.0494, 0.7317], ["O", 0.7752, 0.8508, 0.7797], ["O", 0.6963, 0.6765, 0.2406], ["Sr", 0.9053, 0.1038, 0.4039], ["O", 0.507, 0.5676, 0.0992], ["Sr", 0.3492, 0.4133, 0.1728], ["La", 0.462, 0.442, 0.4172], ["Sr", 0.3352, 0.352, 0.6547], ["O", 0.5135, 0.3655, 0.2499], ["Sr", 0.6967, 0.0475, 0.9937], ["La", 0.1304, 0.3398, 0.872], ["La", 0.5871, 0.4496, 0.6608], ["O", 0.2637, 0.2834, 0.2795], ["Sr", 0.0403, 0.4265, 0.6095], ["Sr", 0.6445, 0.6876, 0.4219], ["La", 0.3496, 0.1879, 0.4147], ["La", 0.1837, 0.875, 0.5847], ["O", 0.0126, 0.2059, 0.2619], ["La", 0.9752, 0.0378, 0.1058], ["O", 0.9523, 0.6757, 0.1797], ["N", 0.4431, 0.8366, 0.1651], ["La", 0.6072, 0.7462, 0.1002], ["N", 0.8065, 0.1114, 0.8249], ["Sr", 0.8471, 0.2183, 0.6583], ["O", 0.8192, 0.4574, 0.2117], ["O", 0.827, 0.7364, 0.4289], ["Sr", 0.4078, 0.2658, 0.9148], ["Sr", 0.8529, 0.5594, 0.0489], ["Sr", 0.1387, 0.1642, 0.6193], ["O", 0.2708, 0.7306, 0.6663], ["N", 0.4923, 0.4103, 0.8169], ["Sr", 0.0875, 0.6648, 0.7676], ["Sr", 0.3609, 0.7342, 0.3196], ["Sr", 0.0794, 0.7424, 0.0342], ["O", 0.9926, 0.9136, 0.9579], ["O", 0.3292, 0.5451, 0.3284], ["Sr", 0.0952, 0.3213, 0.3832], ["La", 0.5542, 0.9641, 0.2268], ["O", 0.7066, 0.3267, 0.5913], ["O", 0.0403, 0.2151, 0.9774], ["O", 0.2905, 0.0498, 0.5361], ["Sr", 0.9517, 0.9545, 0.7649], ["N", 0.1699, 0.7575, 0.4289], ["Sr", 0.4654, 0.946, 0.5058], ["Sr", 0.6332, 0.1815, 0.4855], ["O", 0.2175, 0.6925, 0.9171], ["O", 0.757, 0.2305, 0.3442], ["Sr", 0.8143, 0.7419, 0.6332], ["O", 0.9824, 0.2355, 0.5198], ["La", 0.6343, 0.4938, 0.2209], ["La", 0.0049, 0.7095, 0.4924], ["O", 0.216, 0.3046, 0.5276], ["La", 0.8783, 0.583, 0.3141], ["N", 0.5118, 0.0819, 0.3666], ["Sr", 0.3549, 0.9937, 0.0702], ["O", 0.4604, 0.2844, 0.5157], ["N", 0.6683, 0.6112, 0.7055], ["O", 0.9585, 0.9541, 0.266], ["Sr", 0.1497, 0.605, 0.2861], ["O", 0.9533, 0.6362, 0.9071], ["O", 0.8053, 0.1556, 0.0811], ["Sr", 0.3539, 0.6934, 0.0594], ["O", 0.7765, 0.0741, 0.5602], ["O", 0.7647, 0.4281, 0.9474], ["O", 0.4743, 0.7699, 0.4544], ["N", 0.698, 0.6667, 0.9605], ["Sr", 0.8617, 0.2784, 0.1935], ["O", 0.2055, 0.7353, 0.1719], ["N", 0.2643, 0.3775, 0.9884], ["La", 0.8495, 0.524, 0.7962], ["O", 0.2616, 0.2252, 0.7828], ["O", 0.7299, 0.8841, 0.0978], ["Sr", 0.3213, 0.5348, 0.8509], ["O", 0.9474, 0.5942, 0.6564], ["O", 0.4578, 0.6746, 0.88], ["N", 0.1554, 0.0283, 0.1144], ["Sr", 0.3238, 0.8114, 0.826], ["O", 0.3189, 0.9807, 0.8963], ["Sr", 0.4601, 0.7049, 0.6259], ["Sr", 0.1459, 0.8948, 0.2635], ["O", 0.1898, 0.4883, 0.7161]]}, "run_times": ["r²SCAN and HSE06 on the channel in our DFT code, 2 runs (3 to 12 atoms): 22 to 28 s each on 16 vCPUs (AMD EPYC, Intel Xeon).", "melt, quench and vibrations of the glass with PET-MAD, 6 runs (100 atoms): 1,282 to 2,159 s each on 4 vCPUs (AMD EPYC).", "r²SCAN relaxation of the glass in our DFT code, 6 runs (100 atoms): 199 to 1,052 s each on 16 vCPUs (AMD EPYC, Intel Xeon).", "levels of the glass in our DFT code, once with HSE06 and twice with dielectric-dependent PBE0, 6 runs (100 atoms): 358 to 987 s each on 16 vCPUs (AMD EPYC, Intel Xeon).", "melt and quench of the film with PET-MAD, 16 runs (119 atoms): 1,651 to 2,405 s each on 4 vCPUs (AMD EPYC).", "relaxation of the sheet on the film with PET-MAD and D3, 16 runs (155 atoms): 292 to 1,172 s each on 4 vCPUs (AMD EPYC).", "r²SCAN+rVV10 relaxation of the stack in our DFT code, 16 runs (155 atoms): 101 to 219 s each on 16 vCPUs (AMD EPYC, Intel Xeon)."]}